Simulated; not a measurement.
{"series": "O on C's site in diamond, at each charge, as a scatterer of heat", "what_changes": "the charge", "about": "These values are gathered from the members' own records, and the series may have further members that aren't given here. A pair of members is compared in the methods that have both. The methods disagree on it if two put it in opposite orders, each by more than any stated margin, and it's otherwise too close to tell if one is within that margin. Signs are counted likewise. A percentage is null where the mean size is within the margin. Agreement between methods doesn't show that they're right.", "quantities": [{"quantity": "the thermal resistivity that 1e20 defects per cm³ add at 300 K, in m K/kW", "methods_and_checks": ["Each value is from VASP's force constants in that method, our T-matrix for one defect, and phono3py's Boltzmann equation, with our own sum over the three lowest branches. HSE06 and PBEsol take part of their force constants from r²SCAN, so the three aren't independent. Scattering by free carriers is left out, and for dopants that give them the measured added resistivity is typically four times r²SCAN's. For other impurities r²SCAN's is typically off by a factor of 1.6, either way. Both missed our pass mark of 1.5. Defects nearly always lower the conductivity, so the tally of signs says little here."], "members": [{"member": "a charge of +2", "r²SCAN": 1.04, "HSE06": 0.85, "PBEsol": 0.989}, {"member": "a charge of +1", "r²SCAN": 0.823, "HSE06": 0.691, "PBEsol": 0.829}, {"member": "a charge of 0", "r²SCAN": 0.939, "HSE06": 0.831, "PBEsol": 0.907}, {"member": "a charge of −1", "note": "It's rough in every method, for a reason that its own record gives.", "r²SCAN": 1.14, "HSE06": 1.02, "PBEsol": 1.22}, {"member": "a charge of −2", "r²SCAN": 1.21, "HSE06": 1.1, "PBEsol": 1.2}], "agreement": {"all methods": {"on_each_member's_sign": {"agree": 5, "disagree": 0}, "on_each_pair's_order": {"agree": 9, "disagree": 1}}, "HSE06 against r²SCAN": {"on_each_member's_sign": {"agree": 5, "disagree": 0}, "on_each_pair's_order": {"agree": 10, "disagree": 0}, "mean_difference": -0.132, "mean_absolute_difference_as_percent_of_the_mean_size": 12.8, "mean_absolute_difference_in_changes_between_members_as_percent_of_their_mean_size": 19.1}, "PBEsol against r²SCAN": {"on_each_member's_sign": {"agree": 5, "disagree": 0}, "on_each_pair's_order": {"agree": 9, "disagree": 1}, "mean_difference": -0.0014, "mean_absolute_difference_as_percent_of_the_mean_size": 3.5, "mean_absolute_difference_in_changes_between_members_as_percent_of_their_mean_size": 30.8}}}, {"quantity": "the fall in the conductivity, as a mean over directions, at 300 K with 1e20 defects per cm³, in per cent", "methods_and_checks": ["Each value is from VASP's force constants in that method, our T-matrix for one defect, and phono3py's Boltzmann equation, with our own sum over the three lowest branches. HSE06 and PBEsol take part of their force constants from r²SCAN, so the three aren't independent. Scattering by free carriers is left out, and for dopants that give them the measured added resistivity is typically four times r²SCAN's. For other impurities r²SCAN's is typically off by a factor of 1.6, either way. Both missed our pass mark of 1.5. Defects nearly always lower the conductivity, so the tally of signs says little here."], "members": [{"member": "a charge of +2", "r²SCAN": 70.1, "HSE06": 68.1, "PBEsol": 68.7}, {"member": "a charge of +1", "r²SCAN": 64.9, "HSE06": 63.5, "PBEsol": 64.8}, {"member": "a charge of 0", "r²SCAN": 67.9, "HSE06": 67.6, "PBEsol": 66.8}, {"member": "a charge of −1", "note": "It's rough in every method, for a reason that its own record gives.", "r²SCAN": 72.0, "HSE06": 72.0, "PBEsol": 73.1}, {"member": "a charge of −2", "r²SCAN": 73.2, "HSE06": 73.4, "PBEsol": 72.8}], "agreement": {"margin": 1.0, "all methods": {"on_each_member's_sign": {"agree": 5, "disagree": 0}, "on_each_pair's_order": {"agree": 8, "disagree": 0, "too_close_to_tell": 2}}, "HSE06 against r²SCAN": {"on_each_member's_sign": {"agree": 5, "disagree": 0}, "on_each_pair's_order": {"agree": 9, "disagree": 0, "too_close_to_tell": 1}, "mean_difference": -0.7, "mean_absolute_difference_as_percent_of_the_mean_size": 1.1, "mean_absolute_difference_in_changes_between_members_as_percent_of_their_mean_size": 28.0}, "PBEsol against r²SCAN": {"on_each_member's_sign": {"agree": 5, "disagree": 0}, "on_each_pair's_order": {"agree": 9, "disagree": 0, "too_close_to_tell": 1}, "mean_difference": -0.38, "mean_absolute_difference_as_percent_of_the_mean_size": 1.2, "mean_absolute_difference_in_changes_between_members_as_percent_of_their_mean_size": 29.0}}}, {"quantity": "the guest's mean stiffness against being moved alone, as a change in per cent from that of the atom that it replaces", "methods_and_checks": ["Each value is from VASP's force constants in that method, our T-matrix for one defect, and phono3py's Boltzmann equation, with our own sum over the three lowest branches. HSE06 and PBEsol take part of their force constants from r²SCAN, so the three aren't independent. Scattering by free carriers is left out, and for dopants that give them the measured added resistivity is typically four times r²SCAN's. For other impurities r²SCAN's is typically off by a factor of 1.6, either way. Both missed our pass mark of 1.5."], "members": [{"member": "a charge of +2", "r²SCAN": -64.0, "HSE06": -61.0, "PBEsol": -64.0}, {"member": "a charge of +1", "r²SCAN": -48.0, "HSE06": -43.0, "PBEsol": -53.0}, {"member": "a charge of 0", "r²SCAN": -37.0, "HSE06": -35.0, "PBEsol": -39.0}, {"member": "a charge of −1", "note": "It's rough in every method, for a reason that its own record gives.", "r²SCAN": -39.0, "HSE06": -35.0, "PBEsol": -47.0}, {"member": "a charge of −2", "r²SCAN": -33.0, "HSE06": -30.0, "PBEsol": -35.0}], "agreement": {"margin": 2.0, "all methods": {"on_each_member's_sign": {"agree": 5, "disagree": 0}, "on_each_pair's_order": {"agree": 9, "disagree": 0, "too_close_to_tell": 1}}, "HSE06 against r²SCAN": {"on_each_member's_sign": {"agree": 5, "disagree": 0}, "on_each_pair's_order": {"agree": 9, "disagree": 0, "too_close_to_tell": 1}, "mean_difference": 3.4, "mean_absolute_difference_as_percent_of_the_mean_size": 7.7, "mean_absolute_difference_in_changes_between_members_as_percent_of_their_mean_size": 9.6}, "PBEsol against r²SCAN": {"on_each_member's_sign": {"agree": 5, "disagree": 0}, "on_each_pair's_order": {"agree": 9, "disagree": 0, "too_close_to_tell": 1}, "mean_difference": -3.4, "mean_absolute_difference_as_percent_of_the_mean_size": 7.7, "mean_absolute_difference_in_changes_between_members_as_percent_of_their_mean_size": 26.0}}}]}